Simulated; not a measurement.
{"formula": "LaRhIrGe2", "space_group": "I-4m2", "property": "optical response and colour of a metal", "method": {"name": "r²SCAN", "program": "dft", "known_error": "In our tests on 21 metals, its reflectance near 633 nm missed the measured one by 4 percentage points in the median, but by 19 to 28 in copper, TiN and AuAl₂, and in an earlier test by 38 in VN."}, "notes": ["The spectrum is that of independent particles, without local fields or spin–orbit coupling. The free electrons' damping isn't calculated, but taken as 0.1 eV. The transitions between bands are smeared by 0.1 eV, and their lifetimes, which would smooth peaks and dips, are left out.", "A reflectance is a flat surface's at normal incidence, and the colour is that of its mirror reflection in daylight. They and ε are means over polarisations. The film is free-standing and has that mean ε, and the sunlight is AM1.5G. The sphere is far smaller than the wavelength, and a value for a range is a mean over photon energy. The dip is the lowest clear local minimum from 390 to 750 nm, and its place is only rough.", "r²SCAN misplaces the f levels of La, so the transitions from or to them are unreliable.", "The lowest plasmon is taken as the first energy at which ε₁ rises through zero with an ε₂ under 2, or under 5 if that zero is sharp. The strongest peak of energy loss can lie far higher. Over 8 eV ε₁ often grazes zero, so the plasmon can be many eV wide, and another zero could have counted. Its energy hasn't been tested against measurement."], "structure": {"cell": {"a": 4.189, "c": 10.66}, "sites": [["La", "2a", 0, 0, 0], ["Rh", "2c", 0, 0.5, 0.25], ["Ir", "2d", 0, 0.5, 0.75], ["Ge", "4e", 0, 0, 0.3721]], "relaxed_in": "r²SCAN", "starting_structure": "a calculated one from the Alexandria database"}, "values": {"unscreened_plasma_energy_of_free_electrons_eV": 4.02, "least_unscreened_plasma_energy_over_polarisations_eV": 3.04, "polarisation_of_plasmon_and_onset": "along c", "lowest_plasmon_eV": 14.79, "interband_onset_eV": null, "reflectance_percent": {"450 nm": 46, "550 nm": 44, "633 nm": 47, "650 nm": 47}, "permittivity_at_633_nm": {"ε1": 4.6, "ε2": 16}, "dip_in_reflectance": {"wavelength_nm": 520, "reflectance_percent": 42}, "interband_ε2": {"0.5 eV": 29, "0.75 eV": 26, "1 eV": 25, "1.25 eV": 20, "1.5 eV": 16, "2 eV": 16, "3 eV": 14, "5 eV": 9.0}, "colour_CIELAB": {"L*": 73, "a*": 4, "b*": -1, "C*": 4}, "sunlight_absorbed_by_an_opaque_piece_percent": 48, "daylight_through_a_10_nm_film_percent": 29, "width_of_hyperbolic_range_eV": 0.0, "absorption_of_a_small_sphere_in_water_um2_per_um3": {"400 to 700 nm": 15, "700 to 1350 nm": 6.7}, "mean_interband_ε2_from_800_to_2500_nm": 23}, "ground_state": {"method": "r²SCAN", "program": "dft", "energy_above_hull_meV_per_atom": 2, "magnetic_order": "none"}, "notes_on_the_results": {"notes": ["The free electrons' plasma energy is 4.02 eV (3.0 across c and 5.5 along c). The plasmon is given for light polarised along c, where the crystal conducts best. That polarisation's ε₁ first rises through zero at 1.74 eV, but with an ε₂ of 9.3 that is too damped to count as a plasmon. The lowest zero that is sharp, or has little loss, is the plasmon at 14.79 eV.", "Up to 8 eV, the mean ε₂ of the transitions between bands has local peaks of 30 at 0.6 eV and 12 at 4.2 eV. For light polarised along c, the ε₂ of the transitions between bands is already over 1 at 0.3 eV, the lowest energy that is looked at, so no onset is given. A clear window, in which it stays under 1 just above the plasmon, is looked for only where the plasmon lies under 5 eV.", "At 633 nm, depending on the polarisation, it reflects 49% across c and 43% along c, a contrast of 5 points by the unrounded values.", "The absorption of a small sphere of it in water has no strong, clear peak between 0.5 and 5 eV, but rises to 45 μm² per μm³ by 5 eV. The sphere's plasmon needs ε₁ near −3.5 and a small ε₂.", "From 5.41 eV to 6.97 eV, ε₁ is negative for one polarisation and positive for another, and that is the widest of several such stretches. But to count as hyperbolic it has to be larger in size than ε₂ in both, and no such range is 0.05 eV wide. Within that stretch it comes nearest at 6.55 eV, where ε is 2.0 + 7.9i across c and −1.9 + 7.9i along c."]}, "run_times": {"this_property": ["r²SCAN single point with independent-particle optics (5 atoms, 800 k-points, 400-point k-mesh for the optics, 87 bands, k·p interpolation between the k-points): 74 s on 4 vCPUs (AMD EPYC)."]}}